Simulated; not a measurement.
{"series": "Oxygen vacancies in whole cells of amorphous In–Ga–Zn oxides with In:Zn = 1:2", "what_changes": "Ga's share of the cations, and the rate of cooling where the members' names differ in it", "about": "These values are gathered from the members' own records, and the series may have further members that aren't given here. A pair of members is compared in the methods that have both. The methods disagree on it if two put it in opposite orders, each by more than any stated margin, and it's otherwise too close to tell if one is within that margin. Signs are counted likewise. A percentage is null where the mean size is within the margin. Agreement between methods doesn't show that they're right.", "quantities": [{"quantity": "the mean over cells of the level (+2/0) between a cell's lowest forms, from the conduction edge, in eV", "methods_and_checks": ["Plane-wave PAW DFT, in periodic amorphous cells of about 72 metal atoms that a learned potential quenched and r²SCAN relaxed. r²SCAN found the structures, and the hybrids are single points there. DD-PBE0 has 1/ε∞ of exact exchange, and HISS is a double range-separated hybrid. \"HSE06, relaxed\" is no single point, but has each structure converged again in HSE06. The hybrids ran only at each cell's weightiest sites and saddles, of which there are mostly 10 to 25. The ionised vacancy's lowest site is the lowest of a search with a short anneal, net of any lasting gain that was found in the glass, and without changes that span the cell, which can lie lower. A neutral form counts only if it keeps its electrons, though one that gives them to the conduction band may lie lower. The methods share their cells, so they can agree on a difference that is only the cells' scatter, and the margin is only about one standard error of a difference. A formation energy has the Fermi level at the same method's conduction edge, with the atoms at rest, counts O from ½O₂ and H from ½H₂, and has Kumagai and Oba's correction for a charge's images, as the mean over the cell's converged structures at that charge. The level is the Fermi level at which the lowest forms that were found at the two charges tie, wherever they lie in the cell. It's counted from that edge, so one in the gap is negative. We found no measured thermodynamic level or formation energy of this defect in an amorphous film, so those and their trends with composition are unchecked. In crystalline ZnO, each method makes the vacancy deep, with no stable +1 charge, as is observed. Its filled level's depth there was 32% (1.0 eV) less than its absorption peak's energy in HSE06, which misses our bar of 0.8 eV, and 9 to 11% less in DD-PBE0 and HISS. With no bar set, 53 neutral vacancies' filled levels in amorphous InGaZnO₄ were compared with the mean optical depths of states in two sorts of transistor, which were put down to vacancies only by comparison with DFT. On average HSE06's were 17 and 31% too shallow, DD-PBE0's 36 and 13% too deep, and HISS's within 15%. HSE06's gap of amorphous InGaZnO₄ is 21% under measured ones, and DD-PBE0's and HISS's are 8 to 9% over."], "members": [{"member": "In:Ga:Zn = 1:0:2, cooled at 10 K/ps", "note": "7 cells have it, and the standard error is about 0.05. In 1 of those cells it rests on a trap that is shallow in r²SCAN, and half or more of such forms ionised in a larger cell.", "r²SCAN": 0.65, "HSE06": 0.43, "DD-PBE0": 0.13, "HISS": 0.15, "HSE06, relaxed": 0.41}, {"member": "In:Ga:Zn = 1:1:2, cooled at 30 K/ps", "note": "8 cells have it, and the standard error is about 0.05.", "r²SCAN": 0.25, "HSE06": 0.04, "DD-PBE0": -0.36, "HISS": -0.23, "HSE06, relaxed": 0.0}, {"member": "In:Ga:Zn = 1:3:2, cooled at 10 K/ps", "note": "8 cells have it, and the standard error is about 0.07.", "r²SCAN": 0.11, "HSE06": -0.12, "DD-PBE0": -0.57, "HISS": -0.37, "HSE06, relaxed": -0.15}], "agreement": {"margin": 0.1, "all methods": {"on_each_member's_sign": {"agree": 1, "disagree": 2}, "on_each_pair's_order": {"agree": 3, "disagree": 0}}, "HSE06 against r²SCAN": {"on_each_member's_sign": {"agree": 1, "disagree": 1, "too_close_to_tell": 1}, "on_each_pair's_order": {"agree": 3, "disagree": 0}, "mean_difference": -0.22, "mean_absolute_difference_as_percent_of_the_mean_size": 65.3, "mean_absolute_difference_in_changes_between_members_as_percent_of_their_mean_size": 3.7}, "DD-PBE0 against r²SCAN": {"on_each_member's_sign": {"agree": 1, "disagree": 2}, "on_each_pair's_order": {"agree": 3, "disagree": 0}, "mean_difference": -0.603, "mean_absolute_difference_as_percent_of_the_mean_size": 179.2, "mean_absolute_difference_in_changes_between_members_as_percent_of_their_mean_size": 29.6}, "HISS against r²SCAN": {"on_each_member's_sign": {"agree": 1, "disagree": 2}, "on_each_pair's_order": {"agree": 3, "disagree": 0}, "mean_difference": -0.487, "mean_absolute_difference_as_percent_of_the_mean_size": 144.6, "mean_absolute_difference_in_changes_between_members_as_percent_of_their_mean_size": 3.7}, "HSE06, relaxed against r²SCAN": {"on_each_member's_sign": {"agree": 1, "disagree": 1, "too_close_to_tell": 1}, "on_each_pair's_order": {"agree": 3, "disagree": 0}, "mean_difference": -0.25, "mean_absolute_difference_as_percent_of_the_mean_size": 74.3, "mean_absolute_difference_in_changes_between_members_as_percent_of_their_mean_size": 3.7}}}, {"quantity": "the mean over cells of a cell's lowest formation energy at charge +2, with the Fermi level at the conduction edge, in eV", "methods_and_checks": ["Plane-wave PAW DFT, in periodic amorphous cells of about 72 metal atoms that a learned potential quenched and r²SCAN relaxed. r²SCAN found the structures, and the hybrids are single points there. DD-PBE0 has 1/ε∞ of exact exchange, and HISS is a double range-separated hybrid. \"HSE06, relaxed\" is no single point, but has each structure converged again in HSE06. The hybrids ran only at each cell's weightiest sites and saddles, of which there are mostly 10 to 25. The ionised vacancy's lowest site is the lowest of a search with a short anneal, net of any lasting gain that was found in the glass, and without changes that span the cell, which can lie lower. A neutral form counts only if it keeps its electrons, though one that gives them to the conduction band may lie lower. The methods share their cells, so they can agree on a difference that is only the cells' scatter, and the margin is only about one standard error of a difference. A formation energy has the Fermi level at the same method's conduction edge, with the atoms at rest, counts O from ½O₂ and H from ½H₂, and has Kumagai and Oba's correction for a charge's images, as the mean over the cell's converged structures at that charge. The level is the Fermi level at which the lowest forms that were found at the two charges tie, wherever they lie in the cell. It's counted from that edge, so one in the gap is negative. We found no measured thermodynamic level or formation energy of this defect in an amorphous film, so those and their trends with composition are unchecked. In crystalline ZnO, each method makes the vacancy deep, with no stable +1 charge, as is observed. Its filled level's depth there was 32% (1.0 eV) less than its absorption peak's energy in HSE06, which misses our bar of 0.8 eV, and 9 to 11% less in DD-PBE0 and HISS. With no bar set, 53 neutral vacancies' filled levels in amorphous InGaZnO₄ were compared with the mean optical depths of states in two sorts of transistor, which were put down to vacancies only by comparison with DFT. On average HSE06's were 17 and 31% too shallow, DD-PBE0's 36 and 13% too deep, and HISS's within 15%. HSE06's gap of amorphous InGaZnO₄ is 21% under measured ones, and DD-PBE0's and HISS's are 8 to 9% over."], "members": [{"member": "In:Ga:Zn = 1:0:2, cooled at 10 K/ps", "note": "7 cells have it, and the standard error is about 0.09.", "r²SCAN": 1.42, "HSE06": 1.55, "DD-PBE0": 2.16, "HISS": 2.44, "HSE06, relaxed": 1.6}, {"member": "In:Ga:Zn = 1:1:2, cooled at 30 K/ps", "note": "8 cells have it, and the standard error is about 0.09.", "r²SCAN": 2.15, "HSE06": 2.38, "DD-PBE0": 3.25, "HISS": 3.32, "HSE06, relaxed": 2.45}, {"member": "In:Ga:Zn = 1:3:2, cooled at 10 K/ps", "note": "8 cells have it, and the standard error is about 0.09.", "r²SCAN": 2.54, "HSE06": 2.79, "DD-PBE0": 3.77, "HISS": 3.71, "HSE06, relaxed": 2.84}], "agreement": {"margin": 0.13, "all methods": {"on_each_member's_sign": {"agree": 3, "disagree": 0}, "on_each_pair's_order": {"agree": 3, "disagree": 0}}, "HSE06 against r²SCAN": {"on_each_member's_sign": {"agree": 3, "disagree": 0}, "on_each_pair's_order": {"agree": 3, "disagree": 0}, "mean_difference": 0.203, "mean_absolute_difference_as_percent_of_the_mean_size": 10.0, "mean_absolute_difference_in_changes_between_members_as_percent_of_their_mean_size": 10.7}, "DD-PBE0 against r²SCAN": {"on_each_member's_sign": {"agree": 3, "disagree": 0}, "on_each_pair's_order": {"agree": 3, "disagree": 0}, "mean_difference": 1.02, "mean_absolute_difference_as_percent_of_the_mean_size": 50.2, "mean_absolute_difference_in_changes_between_members_as_percent_of_their_mean_size": 43.7}, "HISS against r²SCAN": {"on_each_member's_sign": {"agree": 3, "disagree": 0}, "on_each_pair's_order": {"agree": 3, "disagree": 0}, "mean_difference": 1.12, "mean_absolute_difference_as_percent_of_the_mean_size": 55.0, "mean_absolute_difference_in_changes_between_members_as_percent_of_their_mean_size": 13.4}, "HSE06, relaxed against r²SCAN": {"on_each_member's_sign": {"agree": 3, "disagree": 0}, "on_each_pair's_order": {"agree": 3, "disagree": 0}, "mean_difference": 0.26, "mean_absolute_difference_in_changes_between_members_as_percent_of_their_mean_size": 10.7}}}, {"quantity": "the mean over cells of a cell's lowest formation energy at charge 0, with the Fermi level at the conduction edge, in eV", "methods_and_checks": ["Plane-wave PAW DFT, in periodic amorphous cells of about 72 metal atoms that a learned potential quenched and r²SCAN relaxed. r²SCAN found the structures, and the hybrids are single points there. DD-PBE0 has 1/ε∞ of exact exchange, and HISS is a double range-separated hybrid. \"HSE06, relaxed\" is no single point, but has each structure converged again in HSE06. The hybrids ran only at each cell's weightiest sites and saddles, of which there are mostly 10 to 25. The ionised vacancy's lowest site is the lowest of a search with a short anneal, net of any lasting gain that was found in the glass, and without changes that span the cell, which can lie lower. A neutral form counts only if it keeps its electrons, though one that gives them to the conduction band may lie lower. The methods share their cells, so they can agree on a difference that is only the cells' scatter, and the margin is only about one standard error of a difference. A formation energy has the Fermi level at the same method's conduction edge, with the atoms at rest, counts O from ½O₂ and H from ½H₂, and has Kumagai and Oba's correction for a charge's images, as the mean over the cell's converged structures at that charge. The level is the Fermi level at which the lowest forms that were found at the two charges tie, wherever they lie in the cell. It's counted from that edge, so one in the gap is negative. We found no measured thermodynamic level or formation energy of this defect in an amorphous film, so those and their trends with composition are unchecked. In crystalline ZnO, each method makes the vacancy deep, with no stable +1 charge, as is observed. Its filled level's depth there was 32% (1.0 eV) less than its absorption peak's energy in HSE06, which misses our bar of 0.8 eV, and 9 to 11% less in DD-PBE0 and HISS. With no bar set, 53 neutral vacancies' filled levels in amorphous InGaZnO₄ were compared with the mean optical depths of states in two sorts of transistor, which were put down to vacancies only by comparison with DFT. On average HSE06's were 17 and 31% too shallow, DD-PBE0's 36 and 13% too deep, and HISS's within 15%. HSE06's gap of amorphous InGaZnO₄ is 21% under measured ones, and DD-PBE0's and HISS's are 8 to 9% over."], "members": [{"member": "In:Ga:Zn = 1:0:2, cooled at 10 K/ps", "note": "7 cells have it, and the standard error is about 0.10.", "r²SCAN": 2.72, "HSE06": 2.41, "DD-PBE0": 2.43, "HISS": 2.73, "HSE06, relaxed": 2.41}, {"member": "In:Ga:Zn = 1:1:2, cooled at 30 K/ps", "note": "8 cells have it, and the standard error is about 0.06.", "r²SCAN": 2.65, "HSE06": 2.46, "DD-PBE0": 2.52, "HISS": 2.86, "HSE06, relaxed": 2.45}, {"member": "In:Ga:Zn = 1:3:2, cooled at 10 K/ps", "note": "8 cells have it, and the standard error is about 0.08.", "r²SCAN": 2.77, "HSE06": 2.55, "DD-PBE0": 2.64, "HISS": 2.98, "HSE06, relaxed": 2.54}], "agreement": {"margin": 0.15, "all methods": {"on_each_member's_sign": {"agree": 3, "disagree": 0}, "on_each_pair's_order": {"agree": 0, "disagree": 0, "too_close_to_tell": 3}}, "HSE06 against r²SCAN": {"on_each_member's_sign": {"agree": 3, "disagree": 0}, "on_each_pair's_order": {"agree": 0, "disagree": 0, "too_close_to_tell": 3}, "mean_difference": -0.24, "mean_absolute_difference_as_percent_of_the_mean_size": 8.8, "mean_absolute_difference_in_changes_between_members_as_percent_of_their_mean_size": null}, "DD-PBE0 against r²SCAN": {"on_each_member's_sign": {"agree": 3, "disagree": 0}, "on_each_pair's_order": {"agree": 0, "disagree": 0, "too_close_to_tell": 3}, "mean_difference": -0.183, "mean_absolute_difference_as_percent_of_the_mean_size": 6.8, "mean_absolute_difference_in_changes_between_members_as_percent_of_their_mean_size": null}, "HISS against r²SCAN": {"on_each_member's_sign": {"agree": 3, "disagree": 0}, "on_each_pair's_order": {"agree": 0, "disagree": 0, "too_close_to_tell": 3}, "mean_difference": 0.143, "mean_absolute_difference_as_percent_of_the_mean_size": 5.3, "mean_absolute_difference_in_changes_between_members_as_percent_of_their_mean_size": null}, "HSE06, relaxed against r²SCAN": {"on_each_member's_sign": {"agree": 3, "disagree": 0}, "on_each_pair's_order": {"agree": 0, "disagree": 0, "too_close_to_tell": 3}, "mean_difference": -0.247, "mean_absolute_difference_as_percent_of_the_mean_size": 9.1, "mean_absolute_difference_in_changes_between_members_as_percent_of_their_mean_size": null}}}, {"quantity": "the mean over cells of the long-range barrier at charge +2, in eV", "methods_and_checks": ["Plane-wave PAW DFT, in periodic amorphous cells of about 72 metal atoms that a learned potential quenched and r²SCAN relaxed. r²SCAN found the structures, and the hybrids are single points there. DD-PBE0 has 1/ε∞ of exact exchange, and HISS is a double range-separated hybrid. \"HSE06, relaxed\" is no single point, but has each structure converged again in HSE06. The hybrids ran only at each cell's weightiest sites and saddles, of which there are mostly 10 to 25. The ionised vacancy's lowest site is the lowest of a search with a short anneal, net of any lasting gain that was found in the glass, and without changes that span the cell, which can lie lower. A neutral form counts only if it keeps its electrons, though one that gives them to the conduction band may lie lower. The methods share their cells, so they can agree on a difference that is only the cells' scatter, and the margin is only about one standard error of a difference. D is the diffusivity of one defect of charge +2 on a cell's network of hops, and the barrier is that of the lowest way across it. D is the vacancy's, as the net flow of O that it carries, and not a tracer's. D at the edge is for the Fermi level at the conduction edge, if the ionised vacancy freely becomes the cell's lowest neutral one, which is assumed not to move. That one's hops would raise it, and a lower neutral form would lower it. It leaves out the charge +1, and the change in vibrations between those two. We found no measured barrier or rate that is known to be this defect's, so these values are unchecked. Models of films' anneals and transistors' drift that were built on like calculations have missed their tests against measurements."], "members": [{"member": "In:Ga:Zn = 1:0:2, cooled at 10 K/ps", "note": "7 cells have it, and the standard error is about 0.06.", "r²SCAN": 1.25, "HSE06": 1.29, "DD-PBE0": 1.29, "HISS": 1.42, "HSE06, relaxed": 1.29}, {"member": "In:Ga:Zn = 1:1:2, cooled at 30 K/ps", "note": "8 cells have it, and the standard error is about 0.06.", "r²SCAN": 1.28, "HSE06": 1.34, "DD-PBE0": 1.38, "HISS": 1.53, "HSE06, relaxed": 1.34}, {"member": "In:Ga:Zn = 1:3:2, cooled at 10 K/ps", "note": "8 cells have it, and the standard error is about 0.07.", "r²SCAN": 1.52, "HSE06": 1.6, "DD-PBE0": 1.65, "HISS": 1.77, "HSE06, relaxed": 1.61}], "agreement": {"margin": 0.11, "all methods": {"on_each_member's_sign": {"agree": 3, "disagree": 0}, "on_each_pair's_order": {"agree": 2, "disagree": 0, "too_close_to_tell": 1}}, "HSE06 against r²SCAN": {"on_each_member's_sign": {"agree": 3, "disagree": 0}, "on_each_pair's_order": {"agree": 2, "disagree": 0, "too_close_to_tell": 1}, "mean_difference": 0.06, "mean_absolute_difference_as_percent_of_the_mean_size": 4.4, "mean_absolute_difference_in_changes_between_members_as_percent_of_their_mean_size": 14.8}, "DD-PBE0 against r²SCAN": {"on_each_member's_sign": {"agree": 3, "disagree": 0}, "on_each_pair's_order": {"agree": 2, "disagree": 0, "too_close_to_tell": 1}, "mean_difference": 0.09, "mean_absolute_difference_as_percent_of_the_mean_size": 6.7, "mean_absolute_difference_in_changes_between_members_as_percent_of_their_mean_size": 33.3}, "HISS against r²SCAN": {"on_each_member's_sign": {"agree": 3, "disagree": 0}, "on_each_pair's_order": {"agree": 2, "disagree": 0, "too_close_to_tell": 1}, "mean_difference": 0.223, "mean_absolute_difference_as_percent_of_the_mean_size": 16.5, "mean_absolute_difference_in_changes_between_members_as_percent_of_their_mean_size": 29.6}, "HSE06, relaxed against r²SCAN": {"on_each_member's_sign": {"agree": 3, "disagree": 0}, "on_each_pair's_order": {"agree": 2, "disagree": 0, "too_close_to_tell": 1}, "mean_difference": 0.0633, "mean_absolute_difference_as_percent_of_the_mean_size": 4.7, "mean_absolute_difference_in_changes_between_members_as_percent_of_their_mean_size": 18.5}}}, {"quantity": "the mean over cells of the formation energy at charge +2 at the top of the lowest way of hops across a cell, with the Fermi level at the conduction edge, in eV", "methods_and_checks": ["Plane-wave PAW DFT, in periodic amorphous cells of about 72 metal atoms that a learned potential quenched and r²SCAN relaxed. r²SCAN found the structures, and the hybrids are single points there. DD-PBE0 has 1/ε∞ of exact exchange, and HISS is a double range-separated hybrid. \"HSE06, relaxed\" is no single point, but has each structure converged again in HSE06. The hybrids ran only at each cell's weightiest sites and saddles, of which there are mostly 10 to 25. The ionised vacancy's lowest site is the lowest of a search with a short anneal, net of any lasting gain that was found in the glass, and without changes that span the cell, which can lie lower. A neutral form counts only if it keeps its electrons, though one that gives them to the conduction band may lie lower. The methods share their cells, so they can agree on a difference that is only the cells' scatter, and the margin is only about one standard error of a difference. A formation energy has the Fermi level at the same method's conduction edge, with the atoms at rest, counts O from ½O₂ and H from ½H₂, and has Kumagai and Oba's correction for a charge's images, as the mean over the cell's converged structures at that charge. The level is the Fermi level at which the lowest forms that were found at the two charges tie, wherever they lie in the cell. It's counted from that edge, so one in the gap is negative. We found no measured barrier or rate that is known to be this defect's, so these values are unchecked. Models of films' anneals and transistors' drift that were built on like calculations have missed their tests against measurements."], "members": [{"member": "In:Ga:Zn = 1:0:2, cooled at 10 K/ps", "note": "7 cells have it, and the standard error is about 0.12.", "r²SCAN": 2.67, "HSE06": 2.84, "DD-PBE0": 3.45, "HISS": 3.86, "HSE06, relaxed": 2.88}, {"member": "In:Ga:Zn = 1:1:2, cooled at 30 K/ps", "note": "8 cells have it, and the standard error is about 0.07.", "r²SCAN": 3.43, "HSE06": 3.73, "DD-PBE0": 4.63, "HISS": 4.85, "HSE06, relaxed": 3.79}, {"member": "In:Ga:Zn = 1:3:2, cooled at 10 K/ps", "note": "8 cells have it, and the standard error is about 0.06.", "r²SCAN": 4.06, "HSE06": 4.39, "DD-PBE0": 5.43, "HISS": 5.48, "HSE06, relaxed": 4.45}], "agreement": {"margin": 0.17, "all methods": {"on_each_member's_sign": {"agree": 3, "disagree": 0}, "on_each_pair's_order": {"agree": 3, "disagree": 0}}, "HSE06 against r²SCAN": {"on_each_member's_sign": {"agree": 3, "disagree": 0}, "on_each_pair's_order": {"agree": 3, "disagree": 0}, "mean_difference": 0.267, "mean_absolute_difference_as_percent_of_the_mean_size": 7.9, "mean_absolute_difference_in_changes_between_members_as_percent_of_their_mean_size": 11.5}, "DD-PBE0 against r²SCAN": {"on_each_member's_sign": {"agree": 3, "disagree": 0}, "on_each_pair's_order": {"agree": 3, "disagree": 0}, "mean_difference": 1.12, "mean_absolute_difference_as_percent_of_the_mean_size": 33.0, "mean_absolute_difference_in_changes_between_members_as_percent_of_their_mean_size": 42.4}, "HISS against r²SCAN": {"on_each_member's_sign": {"agree": 3, "disagree": 0}, "on_each_pair's_order": {"agree": 3, "disagree": 0}, "mean_difference": 1.34, "mean_absolute_difference_as_percent_of_the_mean_size": 39.7, "mean_absolute_difference_in_changes_between_members_as_percent_of_their_mean_size": 16.5}, "HSE06, relaxed against r²SCAN": {"on_each_member's_sign": {"agree": 3, "disagree": 0}, "on_each_pair's_order": {"agree": 3, "disagree": 0}, "mean_difference": 0.32, "mean_absolute_difference_as_percent_of_the_mean_size": 9.4, "mean_absolute_difference_in_changes_between_members_as_percent_of_their_mean_size": 12.9}}}, {"quantity": "the mean over cells of log10 of D, in cm²/s, at 300 °C", "methods_and_checks": ["Plane-wave PAW DFT, in periodic amorphous cells of about 72 metal atoms that a learned potential quenched and r²SCAN relaxed. r²SCAN found the structures, and the hybrids are single points there. DD-PBE0 has 1/ε∞ of exact exchange, and HISS is a double range-separated hybrid. \"HSE06, relaxed\" is no single point, but has each structure converged again in HSE06. The hybrids ran only at each cell's weightiest sites and saddles, of which there are mostly 10 to 25. The ionised vacancy's lowest site is the lowest of a search with a short anneal, net of any lasting gain that was found in the glass, and without changes that span the cell, which can lie lower. A neutral form counts only if it keeps its electrons, though one that gives them to the conduction band may lie lower. The methods share their cells, so they can agree on a difference that is only the cells' scatter, and the margin is only about one standard error of a difference. D is the diffusivity of one defect of charge +2 on a cell's network of hops, and the barrier is that of the lowest way across it. D is the vacancy's, as the net flow of O that it carries, and not a tracer's. D at the edge is for the Fermi level at the conduction edge, if the ionised vacancy freely becomes the cell's lowest neutral one, which is assumed not to move. That one's hops would raise it, and a lower neutral form would lower it. It leaves out the charge +1, and the change in vibrations between those two. We found no measured barrier or rate that is known to be this defect's, so these values are unchecked. Models of films' anneals and transistors' drift that were built on like calculations have missed their tests against measurements."], "members": [{"member": "In:Ga:Zn = 1:0:2, cooled at 10 K/ps", "note": "7 cells have it, and the standard error is about 0.4.", "r²SCAN": -11.9, "HSE06": -12.1, "DD-PBE0": -12.1, "HISS": -12.9, "HSE06, relaxed": -12.0}, {"member": "In:Ga:Zn = 1:1:2, cooled at 30 K/ps", "note": "8 cells have it, and the standard error is about 0.4.", "r²SCAN": -12.5, "HSE06": -12.5, "DD-PBE0": -12.7, "HSE06, relaxed": -12.6}, {"member": "In:Ga:Zn = 1:3:2, cooled at 10 K/ps", "note": "8 cells have it, and the standard error is about 0.7.", "r²SCAN": -14.7, "HSE06": -15.2, "DD-PBE0": -15.5, "HISS": -16.6, "HSE06, relaxed": -15.1}]}, {"quantity": "the mean over cells of log10 of D at the edge, in cm²/s, at 300 °C", "methods_and_checks": ["Plane-wave PAW DFT, in periodic amorphous cells of about 72 metal atoms that a learned potential quenched and r²SCAN relaxed. r²SCAN found the structures, and the hybrids are single points there. DD-PBE0 has 1/ε∞ of exact exchange, and HISS is a double range-separated hybrid. \"HSE06, relaxed\" is no single point, but has each structure converged again in HSE06. The hybrids ran only at each cell's weightiest sites and saddles, of which there are mostly 10 to 25. The ionised vacancy's lowest site is the lowest of a search with a short anneal, net of any lasting gain that was found in the glass, and without changes that span the cell, which can lie lower. A neutral form counts only if it keeps its electrons, though one that gives them to the conduction band may lie lower. The methods share their cells, so they can agree on a difference that is only the cells' scatter, and the margin is only about one standard error of a difference. D is the diffusivity of one defect of charge +2 on a cell's network of hops, and the barrier is that of the lowest way across it. D is the vacancy's, as the net flow of O that it carries, and not a tracer's. D at the edge is for the Fermi level at the conduction edge, if the ionised vacancy freely becomes the cell's lowest neutral one, which is assumed not to move. That one's hops would raise it, and a lower neutral form would lower it. It leaves out the charge +1, and the change in vibrations between those two. We found no measured barrier or rate that is known to be this defect's, so these values are unchecked. Models of films' anneals and transistors' drift that were built on like calculations have missed their tests against measurements."], "members": [{"member": "In:Ga:Zn = 1:0:2, cooled at 10 K/ps", "note": "7 cells have it, and the standard error is about 0.5.", "r²SCAN": -11.9, "HSE06": -12.1, "DD-PBE0": -12.1, "HISS": -13.2, "HSE06, relaxed": -12.0}, {"member": "In:Ga:Zn = 1:1:2, cooled at 30 K/ps", "note": "8 cells have it, and the standard error is about 0.5.", "r²SCAN": -12.5}, {"member": "In:Ga:Zn = 1:3:2, cooled at 10 K/ps", "note": "8 cells have it, and the standard error is about 0.8.", "r²SCAN": -15.2}]}]}